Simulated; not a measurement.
{"formula": "LiAlSiO4", "space_group": "R3", "property": "dielectric response", "method": {"name": "r²SCAN perturbation theory, at 0 K", "program": "dft", "known_error": "In our tests against measurements, in r²SCAN, electronic permittivities of main-group and closed-shell compounds were typically 4% too high (65 crystals), and static ones under 20 were 4% off (85, mostly measured at room temperature)."}, "notes": ["The indices and the reflectance, at normal incidence, hold well below the gap and above the vibrations, and the polarisability is by Clausius and Mossotti's relation. A single permittivity is a mean over directions, and the single index and the reflectance follow from the mean electronic permittivity. The principal indices are listed lowest first, and the birefringence is their spread.", "Tensors have x along a and y in the plane of a and b, and a Born tensor is that of the atom at its site's listed position, with a row for each direction of the field. An element's sites are numbered in the structure's order.", "The listed frequencies are harmonic, at Γ and transverse, with each degenerate set given once. Stability away from Γ wasn't calculated.", "The static permittivity is for a cell that keeps its shape, so it leaves out any part from a piezoelectric strain.", "The remaining notes are on the crystal's structure and ground state.", "The gap in r²SCAN is typically 20 to 30% too narrow, by our tests."], "values": {"static_permittivity": 5.19, "electronic_permittivity": 2.48, "ionic_permittivity": 2.71, "refractive_index": 1.58, "principal_refractive_indices": [1.572, 1.572, 1.584], "birefringence": 0.013, "reflectance_below_the_gap": 0.05, "electronic_polarisability_Å3_per_formula_unit": 6.2, "static_permittivity_tensor": [[5.11, 0, 0], [0, 5.11, 0], [0, 0, 5.35]], "electronic_permittivity_tensor": [[2.47, 0, 0], [0, 2.47, 0], [0, 0, 2.51]], "born_charges_e": [{"site": "Li1", "mean": 1.04, "tensor": [[1.06, 0.03, 0.04], [0.04, 1.0, -0.02], [-0.02, -0.04, 1.07]]}, {"site": "Li2", "mean": 1.05, "tensor": [[1.0, -0.02, 0.02], [-0.03, 1.06, 0.02], [0.02, -0.02, 1.08]]}, {"site": "Al1", "mean": 2.7, "tensor": [[2.58, 0.22, -0.23], [0.09, 2.76, 0.1], [0.13, 0.17, 2.77]]}, {"site": "Al2", "mean": 2.68, "tensor": [[2.48, 0.03, -0.19], [0.18, 2.81, -0.14], [-0.07, 0.2, 2.74]]}, {"site": "Si1", "mean": 3.05, "tensor": [[3.19, 0.01, 0.16], [0.19, 2.87, -0.09], [-0.14, -0.13, 3.11]]}, {"site": "Si2", "mean": 3.08, "tensor": [[2.94, -0.05, 0.17], [-0.19, 3.18, 0.16], [0.05, -0.17, 3.12]]}, {"site": "O1", "mean": -1.68, "tensor": [[-1.53, -0.05, 0], [-0.09, -2.24, 0.01], [-0.04, 0.03, -1.28]]}, {"site": "O2", "mean": -1.69, "tensor": [[-2.22, 0.21, 0], [0.19, -1.57, -0.01], [0.06, 0.02, -1.28]]}, {"site": "O3", "mean": -1.7, "tensor": [[-1.59, -0.01, 0.18], [-0.01, -1.16, 0.06], [0.16, 0.01, -2.34]]}, {"site": "O4", "mean": -1.7, "tensor": [[-2.19, 0, -0.51], [-0.06, -1.18, -0.04], [-0.48, 0.03, -1.75]]}, {"site": "O5", "mean": -1.71, "tensor": [[-2.39, 0.1, 0.38], [0.14, -1.18, -0.02], [0.36, -0.06, -1.58]]}, {"site": "O6", "mean": -1.69, "tensor": [[-1.25, -0.17, 0.11], [-0.17, -1.48, 0.06], [0.11, 0.09, -2.34]]}, {"site": "O7", "mean": -1.72, "tensor": [[-1.48, -0.51, -0.26], [-0.46, -1.91, -0.45], [-0.29, -0.41, -1.78]]}, {"site": "O8", "mean": -1.71, "tensor": [[-1.47, 0.52, 0.23], [0.46, -2.11, -0.3], [0.16, -0.31, -1.55]]}], "infrared_active_frequencies_cm-1": [112, 125, 148, 153, 166, 168, 174, 174, 193, 199, 204, 212, 219, 234, 242, 245, 252, 267, 283, 284, 299, 300, 322, 341, 343, 350, 361, 363, 372, 373, 373, 397, 401, 406, 427, 427, 444, 446, 449, 450, 462, 462, 464, 476, 485, 491, 495, 497, 511, 517, 546, 557, 565, 594, 613, 614, 661, 690, 690, 696, 706, 707, 722, 743, 772, 774, 912, 921, 937, 938, 939, 941, 960, 961, 965, 976, 981, 985, 991, 1016, 1052, 1057], "permittivity_that_each_adds": [0.0, 0.0, 0.0, 0.0, 0.0, 0.01, 0.01, 0.01, 0.01, 0.01, 0.0, 0.0, 0.04, 0.01, 0.01, 0.01, 0.04, 0.02, 0.05, 0.05, 0.1, 0.01, 0.01, 0.07, 0.01, 0.24, 0.01, 0.08, 0.0, 0.01, 0.0, 0.13, 0.06, 0.0, 0.0, 0.01, 0.0, 0.07, 0.05, 0.0, 0.0, 0.14, 0.08, 0.13, 0.04, 0.06, 0.0, 0.14, 0.01, 0.01, 0.0, 0.0, 0.04, 0.0, 0.0, 0.02, 0.01, 0.1, 0.0, 0.0, 0.07, 0.1, 0.01, 0.0, 0.0, 0.0, 0.11, 0.05, 0.08, 0.01, 0.09, 0.0, 0.09, 0.04, 0.01, 0.01, 0.03, 0.02, 0.0, 0.03, 0.0, 0.0], "other_optical_frequencies_cm-1": [], "highest_polar_longitudinal_frequency_cm-1": 1093}, "measured": ["The measured refractive index is 1.586, for visible light polarised along c (quoted by Fleischer et al., U.S. Geological Survey Bulletin 1627, 1984).", "The measured refractive index is 1.572, for visible light polarised in the basal plane (quoted by Fleischer et al., U.S. Geological Survey Bulletin 1627, 1984).", "An index that is measured with visible or near-infrared light lies above its long-wavelength limit, and the more so the nearer the light is to the gap.", "Measured on LiAlSiO4 (eucryptite): size of the birefringence 0.014 (at 589 nm).", "Measured on LiAlSiO4 (β-eucryptite): static permittivity 5.5 (ceramic, 99% dense, sintered with 3% Li2O-GeO2 glass)."], "structure": {"cell": {"a": 13.473, "c": 8.986}, "sites": [["Li", "9b", 0.0168, 0.2061, 0], ["Li", "9b", 0.1438, 0.6869, 0.164], ["Al", "9b", 0.0177, 0.2147, 0.3317], ["Al", "9b", 0.1362, 0.6783, 0.4983], ["Si", "9b", 0.0111, 0.2091, 0.6662], ["Si", "9b", 0.1365, 0.6829, 0.8327], ["O", "9b", 0.0107, 0.3417, 0.3321], ["O", "9b", 0.0116, 0.6745, 0.8329], ["O", "9b", 0.0673, 0.2009, 0.5085], ["O", "9b", 0.0865, 0.2098, 0.807], ["O", "9b", 0.1036, 0.216, 0.1848], ["O", "9b", 0.1996, 0.7335, 0.6727], ["O", "9b", 0.2138, 0.7623, 0.9708], ["O", "9b", 0.2156, 0.1173, 0.683]], "relaxed_in": "r²SCAN", "starting_structure": "a measured one from the Crystallography Open Database"}, "ground_state": {"method": "r²SCAN", "program": "dft", "energy_above_hull_meV_per_atom": 0, "magnetic_order": "none"}, "notes_on_the_results": {"notes": ["Of the 2.71 that the ions add to the mean permittivity, 0.24 comes from the vibration at 350 cm⁻¹ (kinetic energy 69% O, 15% Li and 14% Al). The lowest vibration that adds 0.1 or more is at 299 cm⁻¹ (78% O), and adds 0.10. The polar vibrations' mean frequency, weighted by what each adds and taken over inverse squares, is 444 cm⁻¹. That leaves out those under 242 cm⁻¹, which together add only 0.10.", "The lowest optical vibration's kinetic energy is 66% O, 16% Si and 15% Al, and the highest one's 68% O and 30% Si."]}, "run_times": {"this_property": ["r²SCAN DFPT Γ-point phonons, permittivity and Born charges with their ground state (42 atoms, 3×3×3 k-mesh, further k-points of its own for the field's response): 73 s on 16 vCPUs (AMD EPYC)."]}}